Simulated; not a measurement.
{"formula": "Tl2PuSe3", "space_group": "C2/m", "property": "magnetic ground state among collinear orders", "method": {"name": "r²SCAN+rVV10", "program": "dft", "known_error": "On compounds of Ce, Yb and the actinides in our tests, it told rightly whether a magnet has a net moment or is an antiferromagnet in 29 of 41, and gave moments to 30 of 43 that have no magnetic order."}, "notes": ["The moments are spins alone, and a site's is that within a sphere whose radius is about 0.4 of its atom's shortest bond.", "A label such as Se1 counts that element's sites, in the structure's order.", "The values with spin–orbit coupling rest on a further run, with no atom moved and the spins started along c. All the others leave it out. A small change in an actinide's spin doesn't show that the coupling matters little.", "A partly filled 5f shell has several states in r²SCAN, and a calculation can end in one that is up to 0.1 eV per atom above the lowest, with another gap and another ranking of the magnetic orders.", "The moments on plutonium are the spins alone, without the orbital moment, which opposes the spin and is usually as large or larger. The real moments on plutonium, and their order, may be quite different, or they may vanish. With five 5f electrons plutonium's real moment is about 1 μB at most, and with six it is zero, so a larger spin here doesn't mean a larger real moment.", "r²SCAN puts the filled 5f levels of plutonium too high and the empty ones too low, so the real gap may be much wider than r²SCAN's."], "caution": "Some of these results are doubtful; see the notes after them.", "values": {"magnetic_order": "antiferromagnetic", "kind_of_order_is_decided_in_this_method": true, "net_moment_μB_per_formula_unit": 0.0, "site_moments_μB": {"Pu": [4.29, -4.29], "Se1": [0.15, -0.15], "Se2": [0.1, -0.1]}, "with_spin_orbit": {"sizes_of_spin_moments_μB": {"Pu": 4.06}}, "without_it_on_the_same_k_points": {"sizes_of_spin_moments_μB": {"Pu": 4.29}}, "list_of_orders": [{"order": "the ground state's order (spins opposed in none of the Pu–Pu pairs at 4.29 Å, none at 7.37 Å and all at 7.83 Å)", "energy_meV_per_magnetic_atom": -5.5}, {"order": "parallel spins", "energy_meV_per_magnetic_atom": 0}, {"order": "spins opposed in 1/3 of the Pu–Pu pairs at 4.29 Å, half at 7.37 Å and none at 7.83 Å", "energy_meV_per_magnetic_atom": 3.7}, {"order": "spins opposed in 1/3 of the Pu–Pu pairs at 4.29 Å, half at 7.37 Å and all at 7.83 Å", "energy_meV_per_magnetic_atom": 3.9}, {"order": "spins opposed in all of the Pu–Pu pairs at 4.29 Å, none at 7.37 Å and none at 7.83 Å", "energy_meV_per_magnetic_atom": 31}]}, "structure": {"cell": {"a": 7.564, "b": 12.654, "c": 7.826, "beta": 107.29}, "sites": [["Tl", "2a", 0, 0, 0], ["Tl", "2d", 0, 0.5, 0.5], ["Tl", "4g", 0, 0.3481, 0], ["Pu", "4h", 0, 0.1694, 0.5], ["Se", "4i", 0.1963, 0, 0.7015], ["Se", "8j", 0.2381, 0.1866, 0.2795]], "relaxed_in": "r²SCAN+rVV10", "starting_structure": "a calculated one from the Alexandria database"}, "ground_state": {"method": "r²SCAN+rVV10", "program": "dft", "energy_above_hull_meV_per_atom": 15}, "notes_on_the_results": {"notes": ["By their coarse meshes of k-points, the list's energies can be several meV off.", "Spins are parallel out to 7.56 Å, and opposed in all of the Pu–Pu pairs at 7.83 Å and in all at 7.88 Å. The spins form alternating (001) layers, 7.5 Å apart.", "This is the lowest state found from 13 collinear starts. The list's distances and energies, per Pu, are from rougher runs with fewer k-points, on the structure relaxed from parallel spins. With the two compared states relaxed and with the full k-points, this state lies 5.6 meV per Pu below parallel spins. The list leaves out further states, from +11.4 up.", "The ground state's band edges weren't searched for again with spin–orbit coupling, so its gap with that may be too wide."]}}